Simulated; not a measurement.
{"formula": "Ta2Nb5Co6", "space_group": "R-3m", "property": "magnetic moments under pressure", "method": {"name": "r²SCAN, from cells of slightly less and more volume with the shape and atoms relaxed, at 0 K", "program": "dft", "known_error": "In our tests of r²SCAN on three strongly magnetic metals, the net moment's fall with pressure was within 12% of the measured one in two of them, but three times too small in YFe₂, and in 29 crystals whose d ln m/d ln V was 1 or more, another meta-GGA found no magnetic order in half, and typically differed by a factor of two in the rest."}, "notes": ["The values leave out spin–orbit coupling.", "The remaining notes are on the crystal's structure and ground state.", "r²SCAN puts the magnetic metals Cr, Fe and Co too low in energy beside many of their compounds, so one that has been made can seem unstable, most of all where that element is among its competing phases.", "r²SCAN can give a metal moments that are too large, or that the real one lacks, and can choose the wrong order."], "caution": "Some of these results are doubtful; see the notes after them.", "structure": {"cell": {"a": 4.966, "c": 26.127}, "sites": [["Ta", "6c", 0, 0, 0.1655], ["Nb", "3a", 0, 0, 0], ["Nb", "6c", 0, 0, 0.3462], ["Nb", "6c", 0, 0, 0.4508], ["Co", "18h", 0.1627, 0.8373, 0.7457]], "relaxed_in": "r²SCAN", "starting_structure": "a calculated one from the Open Quantum Materials Database"}, "values": {"log_moment_slope_with_log_volume": null, "hydrostatic_bulk_modulus_GPa": 159}, "ground_state": {"method": "r²SCAN", "program": "dft", "energy_above_hull_meV_per_atom": 39, "magnetic_order": "antiferromagnetic", "kind_of_order_is_decided_in_this_method": false}, "notes_on_the_results": {"notes": ["With 2% less and more volume (steps of 0.02 in ln V), and the shape and atoms relaxed, in the same magnetic order, the pressure changes by +2.81 and −3.56 GPa, which is a bulk modulus of 159 GPa. Each 1% of volume changes a by 0.29% and c by 0.43%.", "The integral of the spin density's size, which is 0.57 μB per atom, changes by −23.13% when squeezed and by +11.99% when stretched. Those make no single slope, as where the spin state changes. The squeezed side alone gives a d ln m/d ln V of 11.56 and the stretched side 5.99, and neither counts as a result.", "Its elastic constants give a hydrostatic bulk modulus of 177 GPa instead, so the modulus and any slopes are rough.", "The remaining notes are on the crystal's structure and ground state.", "The magnetic order is undecided, since the lowest states are too close to rank with confidence.", "In its magnetic order, a distortion strains the crystal by up to 1.5% and shifts atoms by up to 0.01 Å, which is averaged out in the structure that is given."]}, "run_times": {"this_property": ["r²SCAN relaxation in a fixed cell, 11 runs (13 atoms, 500 k-points, spin-polarised): from 2.3 min (4 steps) to 6.0 min (3 steps) on 16 vCPUs, summing to 42 min."]}}